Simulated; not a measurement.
{"formula": "Ca3Ni4Ga4", "space_group": "I-43m", "property": "vacancy", "of": {"defect": "Ca vacancy", "charge": 0}, "method": {"name": "r²SCAN supercell, relaxed in a fixed cell", "program": "dft", "known_error": "In 25 pure metals the vacancy's energy was 0.3 eV from the measured one on average and up to 1.1 eV off; no alloy or metallic compound was checked, and of magnetic compounds only two oxides, whose O vacancies were 0.3 and 0.9 eV too high."}, "notes": ["It is in a supercell of 55 atoms that repeats every 10.4 Å.", "In the compound the chemical potential of Ca is at most its element's, and wherever it is lower, the vacancy costs less by as much."], "values": {"formation_energy_with_its_atom_put_in_its_element_eV": 2.21, "the_same_with_no_atom_moved_eV": 2.65, "element_as": "fcc Ca (space group Fm-3m)", "change_of_net_moment_muB": 0.0}, "structure": {"cell": {"a": 7.327}, "sites": [["Ca", "6b", 0, 0.5, 0.5], ["Ni", "8c", 0.1227, 0.1227, 0.1227], ["Ga", "8c", 0.3054, 0.3054, 0.3054]], "relaxed_in": "r²SCAN", "starting_structure": "a calculated one from the Materials Project"}, "ground_state": {"method": "r²SCAN", "program": "dft", "energy_above_hull_meV_per_atom": 0, "magnetic_order": "none"}, "notes_on_the_results": {"notes": ["Relaxing moves the nearest atoms: 8 Ga by between 0.25 Å inwards and 0.08 Å outwards; 4 Ni by 0.02 Å outwards on average.", "A learned potential (PET-OMat) gave DFT its first guess, and found no other low minimum by pushing the atoms around this vacancy."]}, "run_times": {"this_property": ["The learned potential PET-OMat, relaxations of a supercell with a vacancy (54 atoms, 1 defect position): 77 s on 16 vCPUs (AMD EPYC).", "r²SCAN relaxation in a fixed cell, 2 runs (16 k-points, 4 steps): 34 s (54 atoms) and 42 s (55 atoms) on 16 vCPUs (AMD EPYC).", "r²SCAN single point, 3 runs (54 atoms): from 57 s (16 k-points, spin-polarised) to 3.6 min (196 k-points) on 16 vCPUs (AMD EPYC), summing to 5.6 min.", "r²SCAN single point (11 atoms, 980 k-points): 60 s on 16 vCPUs (AMD EPYC).", "r²SCAN single point, 2 runs: 10 s (11 atoms, 80 k-points) and 77 s (54 atoms, 16 k-points) on 4 vCPUs (Intel Xeon 6975P-C).", "Together these used 2.5 vCPU-hours.", "Its runs, timed or not, include those on the perfect crystal, but not any shared ones behind its element's energy."]}}